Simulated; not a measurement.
{"formula": "C16H19BrO3", "space_group": "P-1", "property": "spin–orbit splittings at the band edges", "method": {"name": "r²SCAN with spin–orbit coupling", "program": "dft", "known_error": "In our tests on 11 semiconductors with no atom heavier than tellurium, r²SCAN's split-off energies were typically 5% under the measured ones (in Carrier and Wei, arXiv:cond-mat/0403409), while its gaps are usually too narrow, and its spin splittings have had only one test against measurement (Sakano et al., arXiv:1205.3005)."}, "notes": ["The bands, and so the gap, were made self-consistent with spin–orbit coupling, with no atom moved.", "The crystal has an inversion, which with time reversal keeps every level twofold, so no band's spins are split.", "Coordinates of k are in the reciprocal axes of the conventional cell.", "The remaining notes are on the crystal's structure and ground state.", "In a crystal of molecules, the gap in r²SCAN+rVV10 was typically 35 to 45% narrower than by G₀W₀ in our tests."], "structure": {"cell": {"a": 8.588, "b": 9.212, "c": 10.407, "alpha": 108.81, "beta": 97.42, "gamma": 110.84}, "sites": [["C", "2i", 0.0347, 0.0943, 0.221], ["C", "2i", 0.0399, 0.7223, 0.5834], ["C", "2i", 0.0478, 0.158, 0.3789], ["C", "2i", 0.1524, 0.9908, 0.867], ["C", "2i", 0.1513, 0.4231, 0.9984], ["C", "2i", 0.1764, 0.3817, 0.8646], ["C", "2i", 0.2287, 0.807, 0.671], ["C", "2i", 0.2377, 0.2384, 0.4602], ["C", "2i", 0.2414, 0.872, 0.8287], ["C", "2i", 0.2718, 0.5733, 0.1063], ["C", "2i", 0.2874, 0.0488, 0.2562], ["C", "2i", 0.3172, 0.1138, 0.4157], ["C", "2i", 0.32, 0.4888, 0.8396], ["C", "2i", 0.3501, 0.4474, 0.6978], ["C", "2i", 0.4157, 0.6826, 0.084], ["C", "2i", 0.4388, 0.6397, 0.9497], ["H", "2i", 0.0203, 0.9538, 0.5992], ["H", "2i", 0.0303, 0.3904, 0.3974], ["H", "2i", 0.0298, 0.6791, 0.4703], ["H", "2i", 0.04, 0.3386, 0.0168], ["H", "2i", 0.1078, 0.2037, 0.1971], ["H", "2i", 0.0829, 0.2647, 0.7804], ["H", "2i", 0.1565, 0.0319, 0.9788], ["H", "2i", 0.1804, 0.7638, 0.8564], ["H", "2i", 0.2185, 0.1036, 0.8468], ["H", "2i", 0.2561, 0.0074, 0.4453], ["H", "2i", 0.2895, 0.7192, 0.6448], ["H", "2i", 0.301, 0.9139, 0.6449], ["H", "2i", 0.3095, 0.3528, 0.4444], ["H", "2i", 0.3316, 0.9493, 0.2191], ["H", "2i", 0.3591, 0.1534, 0.2277], ["H", "2i", 0.3771, 0.9365, 0.8917], ["H", "2i", 0.456, 0.1745, 0.4681], ["H", "2i", 0.4493, 0.2786, 0.0705], ["H", "2i", 0.5089, 0.7977, 0.1708], ["O", "2i", 0.108, 0.975, 0.1835], ["O", "2i", 0.2459, 0.2868, 0.6096], ["O", "2i", 0.4557, 0.548, 0.6656], ["Br", "2i", 0.2395, 0.6315, 0.2898]], "relaxed_in": "r²SCAN+rVV10", "starting_structure": "a measured one from the Crystallography Open Database"}, "values": {"r²SCAN_gap_without_the_coupling_eV": 3.63, "r²SCAN_gap_with_the_coupling_eV": 3.63, "valence_top_at": "near k = (0.17, 0.17, −0.33)", "conduction_bottom_at": "zone-boundary point k = (0.5, 0, −0.5)", "valence_spin_splitting_meV": 0, "valence_spin_splitting_coefficient_α_eV_Å": 0, "conduction_spin_splitting_meV": 0, "conduction_spin_splitting_coefficient_α_eV_Å": 0}, "ground_state": {"method": "r²SCAN+rVV10", "program": "dft", "energy_above_hull_meV_per_atom": 158, "magnetic_order": "none"}, "notes_on_the_results": {"notes": ["Without the coupling, neither edge is a threefold level that lies clear of the other bands, so no split-off energy is given.", "The remaining notes are on the crystal's structure and ground state.", "Its volume ends 8% smaller than in the measured structure from which it began. The calculation leaves out thermal and zero-point expansion."]}, "run_times": {"this_property": ["r²SCAN single point, 2 runs (78 atoms): 11 s (18 k-points) and 31 s (60 k-points) on 16 vCPUs (Intel Xeon).", "r²SCAN single point with band energies, 2 runs (78 atoms, 18 k-points): 24 s (bands at 46 k-points) and 33 s (bands at 70 k-points) on 16 vCPUs (Intel Xeon).", "r²SCAN+SOC single point with band energies (78 atoms, 18 k-points, with a search for the band edges over many further k-points): 29 s on 16 vCPUs (Intel Xeon).", "Together these used 34 vCPU-minutes."]}}